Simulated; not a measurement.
{"formula": "Rh2PtGa2", "space_group": "P-3m1", "property": "Bader charges", "method": {"name": "r²SCAN, with Bader's analysis of the density", "program": "our DFT code", "known_error": "In our tests on over 100 crystals, our DFT code's and VASP's mean charges of an element differed by 0.01 e in the median, and by about 0.3 e at most, in perchlorates, where our DFT code's match a calculation with all the electrons."}, "notes": ["A Bader charge is not an oxidation state: in a salt it's usually smaller, and in an alloy it also counts how the atoms share the space.", "Our own script averages the atoms' charges, and gives any maximum of the density on a bond between two like atoms of a non-metal or metalloid to those atoms.", "Electrons between the atoms, as in an electride, count as an atom's unless the density has a maximum there.", "The values leave out spin–orbit coupling."], "structure": {"cell": {"a": 4.142, "c": 5.13}, "sites": [["Rh", "2d", "1/3", "2/3", 0.3247], ["Pt", "1a", 0, 0, 0], ["Ga", "2d", "1/3", "2/3", 0.8033]], "relaxed_in": "r²SCAN", "starting_structure": "a calculated one from the Alexandria database"}, "values": {"mean_charges_e": {"Rh": -0.35, "Pt": -0.75, "Ga": 0.73}, "mean_basin_volumes_Å3": {"Rh": 17.6, "Pt": 19.5, "Ga": 10.7}}, "ground_state": {"method": "r²SCAN", "program": "our DFT code", "energy_above_hull_meV_per_atom": 83, "magnetic_order": "none"}, "run_times": {"this_property": ["Our DFT code, r²SCAN single point with Bader charges (5 atoms, 1,152 k-points): 22 s on 4 vCPUs (Intel Xeon)."]}}